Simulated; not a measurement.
{"formula": "CaTi2O5", "space_group": "Pmmn", "property": "effective masses", "method": {"name": "r²SCAN without spin–orbit coupling or phonons, as the bare bands' conductivity masses, averaged over each edge's carriers at 300 K", "program": "The DFT code and BoltzTraP2 26.3.1", "known_error": "We have no test on bands as narrow as its holes', whose masses depend strongly on the functional, and whose real carriers often hop as small polarons, while in our tests the electrons' masses of 12 semiconductors were 8% off HSE06's."}, "notes": ["A carrier's mass is the harmonic mean over directions.", "The distance to the next band is the least at one k-point, among the states within 0.1 eV of the edge.", "The remaining notes are on the crystal's structure and ground state.", "In a wide-gap oxide of Ti, V, Nb, Ta, Mo or W, the gap in r²SCAN is typically 0 to 15% below the measured edge of absorption, by our tests."], "structure": {"origin_choice": 2, "cell": {"a": 3.607, "b": 11.599, "c": 4.902}, "sites": [["Ca", "2a", 0.25, 0.25, 0.1376], ["Ti", "4e", 0.25, 0.5982, 0.394], ["O", "2b", 0.25, 0.75, 0.54], ["O", "4e", 0.25, 0.0757, 0.4676], ["O", "4e", 0.25, 0.6271, 0.0525]], "relaxed_in": "r²SCAN", "starting_structure": "a calculated one from the Materials Project"}, "values": {"electron_mass_mₑ": 1.3, "electron_masses_by_direction_mₑ": {"along a": 0.81, "along b": 1.1, "along c": 17}, "electron_density_of_states_mass_mₑ": 2.1, "effective_density_of_conduction_states_at_300_K_per_cm3": 7.8e+19, "conduction_bottom_at": "Γ", "distance_to_the_next_conduction_band_eV": 0.34, "hole_mass_mₑ": 3.3, "hole_masses_by_direction_mₑ": {"along b": 1.5, "along a": 5.3, "along c": 16}, "hole_density_of_states_mass_mₑ": 5.0, "effective_density_of_valence_states_at_300_K_per_cm3": 2.8e+20, "valence_top_at": "Γ", "distance_to_the_next_valence_band_eV": 0.0}, "ground_state": {"method": "r²SCAN", "program": "dft", "energy_above_hull_meV_per_atom": 24, "magnetic_order": "none"}, "notes_on_the_results": {"notes": ["The remaining notes are on the crystal's structure and ground state.", "The crystal lies 24 meV per atom above another structure of this formula, one built by analogy with a form of CaGe₂O₅, in space group Pbam."]}, "run_times": {"this_property": ["r²SCAN single point with band energies (16 atoms, 48 k-points, bands at 56 k-points): 12 s on 4 vCPUs (AMD EPYC).", "r²SCAN single point with band energies, 5 runs (16 atoms, 48 k-points): from 9 s (bands at 149 k-points) to 20 s (bands at 320 k-points) on 16 vCPUs (AMD EPYC), summing to 61 s.", "BoltzTraP2, band interpolation and Boltzmann transport (16 atoms, 8 bands, 693 irreducible k-points): 22 s on 4 vCPUs (AMD EPYC).", "Together these used 19 vCPU-minutes."]}}